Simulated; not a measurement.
{"material": "amorphous SiO₂/largely crystalline HfO₂ with an oxide layer of 50% Sc and 50% V", "family": "dipole layers between amorphous silica and largely crystalline hafnia", "design": {"dopant": "Sc", "codopant": "V", "share": 50}, "added_cations_1e14_per_cm2": {"Sc": 3.63, "V": 3.63}, "method": "Learned potentials made this structure. NEP89 quenched the two films, and PET-MAD relaxed them, and then, with every mass set to 25 u, melted the middle of the stack at 5000 K, held it at 3200 K for 4.5 ps, cooled it to 1400 K in 9 ps and then to 100 K, and relaxed it. r²SCAN at 500 eV (PAW, Γ point, dipole correction) then relaxed it for up to 12 steps, towards 0.12 eV/Å. Atoms tagged 0 stayed where the potentials put them, and those tagged 2 moved as one body. The undoped stacks' and crystalline oxides' values were calculated beforehand in the DFT code, with the same PAW files. A threshold shift is the vacuum step of a blank, which is the same stack with a layer of HfO₂, less this stack's.", "check_against_measurements": "This method missed its check: for six elements, differences between mean shifts were 0.32 V off, where 0.25 was allowed and predicting no change gives 0.44. That supports a large change's direction, and not its size. The other quantities are unchecked. Measured with Sc alone, in other stacks: −0.05 V for a whole film of its oxide, with fixed charge taken out (Adachi et al., ECS Transactions 11(4), 157, 2007). No measured shift was compared for V.", "limits": "There is no silicon channel, gate metal or fixed charge, and the layer was put at the interface by hand. The potentials have no explicit long-range electrostatics. PET-MAD's energies favour large dipoles more than r²SCAN's do, so it probably exaggerates differences between layers. The slab's free faces can set its gap. The melt's height is fixed by an assumed volume for each oxide, which the added thickness mostly repeats.", "note": "This is one small glass. Its step scatters from glass to glass by 0.6 to 1.2 V, depending on the layer, so only the mean of many is a prediction. A state's shares are as the DFT code divides it among the atoms, and another division would give other shares.", "zero_of_the_shifts": "The blank only adds HfO₂ to HfO₂, which should shift nothing, yet its vacuum step lies 0.26 ± 0.05 V from that of the stack with no layer, for an unknown cause. So the zero of these shifts is unsure by about that much, and those from the blank were mostly more negative than the measured ones. This layer's mean shift is negative from the blank and positive from the stack with no layer, so the calculation doesn't show which way it moves a threshold.", "threshold_shift_of_all_cells_V": {"mean": -0.174, "standard_error": 0.071, "cells": 126, "mean_from_the_stack_with_no_layer": 0.092}, "r2SCAN": {"vacuum_step_hafnia_less_silica_eV": -0.645, "slab_gap_eV": 2.395, "highest_filled_state_shares": {"Si": 0.0, "O": 0.95, "Hf": 0.04, "V": 0.0, "Sc": 0.01}, "lowest_empty_state_shares": {"Si": 0.0, "O": 0.27, "Hf": 0.02, "V": 0.7, "Sc": 0.01}, "threshold_shift_V": -0.956, "largest_force_left_eV_per_angstrom": 0.079, "dopants": {"Sc": {"effective_coordination_number": 4.77, "oxygen_bond_angstrom": 2.064, "share_of_its_oxygens_on_Si": 0.11, "share_of_its_oxygens_on_Hf": 0.79}, "V": {"effective_coordination_number": 3.73, "oxygen_bond_angstrom": 1.719, "share_of_its_oxygens_on_Si": 0.06, "share_of_its_oxygens_on_Hf": 0.71}}, "Si_O_Si_bridges": 47, "oxygens_on_one_Si": 2, "O_O_bonds": 0}, "structure_from_the_learned_potentials": {"cell_angstrom": [10.5, 10.5, 29.0], "elements": "Si Si Si Si O Si O O O O O O O O Si O Si O O O O Si Si O Si O Si Si O Si O Si O O Si O O Si Si O Si O O O Si O Si O O O O O O O O Si O O O Si O O O O O O Si O O O Si O O O O Hf Hf Hf O O Hf O Hf O Hf O O Hf O O Hf Hf O O Hf Hf O O Hf Hf O O O O Hf O O Hf O Hf O O Hf O O O O O O O Hf O O O O Hf Hf O O O O O Hf Hf O O O O O O O O Hf Hf O O O O V Sc O O O Sc V V Sc O O O O Sc O O O V O O", "tags": "101101010100101010011001100100000010100100011100110111110010110101011110122222222111122111122121111111221112212121212212111211212211122212122222111111111111111111111111", "positions_angstrom": [[5.385, 9.876, 12.604], [0.029, 0.477, 6.052], [4.348, 1.189, 10.75], [1.424, 1.061, 9.726], [0.359, 4.674, 5.413], [9.327, 2.479, 10.823], [9.82, 3.483, 7.435], [8.606, 1.194, 11.512], [0.684, 6.24, 7.623], [6.762, 9.696, 11.702], [0.181, 1.954, 5.401], [3.672, 9.9, 7.705], [10.266, 7.61, 9.821], [10.15, 7.222, 5.424], [4.523, 3.876, 9.373], [7.643, 7.976, 5.502], [10.292, 6.214, 8.963], [6.54, 6.491, 7.3], [8.519, 3.264, 5.132], [4.95, 10.496, 9.816], [1.326, 8.447, 11.893], [5.299, 6.483, 8.312], [2.772, 0.63, 7.103], [9.29, 9.076, 11.849], [8.226, 10.122, 11.175], [7.267, 3.893, 7.355], [9.726, 9.904, 8.573], [2.963, 5.113, 11.657], [4.418, 3.445, 7.804], [9.18, 8.419, 5.929], [9.658, 9.838, 5.253], [4.358, 3.107, 6.234], [4.987, 6.878, 5.222], [2.139, 1.494, 8.331], [0.006, 5.014, 11.586], [1.559, 10.446, 6.261], [4.009, 8.98, 12.251], [0.732, 6.16, 5.993], [6.57, 6.749, 5.712], [5.236, 7.985, 8.939], [3.713, 6.039, 5.884], [9.44, 8.628, 7.548], [3.912, 6.239, 7.488], [5.018, 2.561, 10.185], [4.247, 9.26, 9.054], [3.452, 6.72, 14.982], [8.556, 4.02, 8.31], [9.779, 0.637, 7.497], [4.874, 0.9, 12.251], [9.966, 6.46, 12.095], [2.232, 6.563, 5.491], [0.31, 2.091, 10.279], [5.421, 5.252, 9.383], [7.761, 0.427, 16.029], [8.414, 3.092, 9.624], [10.341, 7.928, 11.444], [7.074, 5.351, 5.062], [8.817, 5.601, 8.633], [9.563, 3.735, 11.86], [9.993, 3.36, 5.824], [0.423, 5.138, 10.022], [2.7, 1.088, 10.755], [3.708, 4.437, 5.536], [0.597, 10.158, 9.458], [3.584, 1.677, 6.145], [3.067, 6.66, 11.274], [7.146, 3.866, 5.73], [3.217, 4.256, 10.315], [2.937, 8.784, 9.861], [8.44, 9.989, 9.56], [2.858, 8.255, 11.372], [5.812, 2.971, 5.5], [1.815, 2.69, 16.657], [0.735, 6.596, 23.886], [7.738, 6.596, 23.878], [4.238, 10.477, 22.408], [5.987, 2.642, 23.508], [7.737, 10.479, 22.41], [5.987, 4.112, 22.116], [9.489, 6.641, 21.923], [9.486, 2.641, 23.515], [7.79, 2.39, 19.33], [7.021, 9.188, 15.627], [4.109, 5.555, 20.369], [9.538, 6.557, 19.78], [5.988, 6.64, 21.923], [9.488, 4.112, 22.124], [2.73, 1.629, 19.913], [4.259, 2.716, 20.271], [0.951, 7.252, 14.514], [7.05, 5.276, 15.905], [7.738, 5.227, 22.405], [7.733, 3.789, 23.936], [0.742, 5.379, 20.081], [0.738, 5.229, 22.411], [4.363, 9.463, 18.426], [8.855, 5.43, 15.426], [0.572, 7.879, 20.06], [9.846, 1.908, 19.666], [0.482, 9.362, 18.735], [9.72, 3.166, 17.88], [6.637, 8.202, 19.944], [2.484, 1.393, 21.926], [2.486, 9.365, 22.124], [2.525, 6.85, 19.766], [0.797, 0.363, 20.224], [4.248, 0.108, 20.256], [0.735, 10.479, 22.411], [5.989, 1.389, 21.925], [4.346, 6.587, 16.968], [2.483, 6.643, 21.927], [4.263, 1.755, 15.664], [4.237, 5.228, 22.407], [6.06, 0.283, 18.443], [4.239, 6.594, 23.881], [4.457, 7.476, 18.88], [9.486, 9.364, 22.119], [4.238, 3.787, 23.934], [2.479, 8.864, 19.061], [5.988, 9.361, 22.119], [5.971, 1.688, 19.863], [9.66, 0.542, 18.256], [7.826, 5.561, 20.258], [0.736, 1.347, 23.886], [5.89, 6.926, 15.402], [0.821, 4.401, 17.898], [2.487, 2.641, 23.511], [5.146, 2.735, 18.058], [7.736, 9.038, 23.936], [0.734, 9.039, 23.936], [0.777, 8.501, 16.886], [1.2, 2.846, 19.399], [10.086, 6.891, 15.984], [2.486, 7.892, 23.512], [4.238, 9.036, 23.935], [0.737, 3.789, 23.938], [7.679, 0.023, 20.289], [7.737, 1.346, 23.885], [6.42, 8.722, 17.488], [4.236, 1.345, 23.88], [2.487, 4.114, 22.122], [9.486, 1.392, 21.929], [5.987, 7.89, 23.508], [9.486, 7.89, 23.509], [1.458, 4.79, 12.341], [6.903, 3.207, 16.216], [3.744, 4.925, 13.07], [9.98, 6.011, 17.887], [5.168, 3.044, 16.468], [5.912, 6.204, 19.782], [1.986, 0.173, 15.34], [3.814, 8.646, 16.64], [0.957, 5.056, 15.97], [2.193, 8.601, 15.452], [5.116, 6.058, 13.86], [7.397, 9.289, 19.024], [1.971, 5.532, 14.419], [5.626, 6.925, 12.651], [6.135, 5.775, 17.728], [6.278, 4.829, 14.066], [4.446, 4.548, 16.147], [8.214, 1.834, 17.265], [8.97, 8.454, 18.813], [5.764, 9.627, 14.122], [2.987, 0.672, 17.968], [2.68, 1.323, 16.351], [2.576, 5.86, 17.977], [8.63, 8.13, 15.495]]}, "structure_after_r2SCAN": {"cell_angstrom": [10.5, 10.5, 29.0], "elements": "Si Si Si Si O Si O O O O O O O O Si O Si O O O O Si Si O Si O Si Si O Si O Si O O Si O O Si Si O Si O O O Si O Si O O O O O O O O Si O O O Si O O O O O O Si O O O Si O O O O Hf Hf Hf O O Hf O Hf O Hf O O Hf O O Hf Hf O O Hf Hf O O Hf Hf O O O O Hf O O Hf O Hf O O Hf O O O O O O O Hf O O O O Hf Hf O O O O O Hf Hf O O O O O O O O Hf Hf O O O O V Sc O O O Sc V V Sc O O O O Sc O O O V O O", "tags": "101101010100101010011001100100000010100100011100110111110010110101011110122222222111122111122121111111221112212121212212111211212211122212122222111111111111111111111111", "positions_angstrom": [[5.47, 9.769, 12.628], [0.029, 0.477, 6.052], [4.378, 1.156, 10.788], [1.445, 1.047, 9.734], [0.359, 4.674, 5.413], [9.35, 2.47, 10.83], [9.82, 3.483, 7.435], [8.64, 1.172, 11.51], [0.684, 6.24, 7.623], [6.797, 9.657, 11.646], [0.181, 1.954, 5.401], [3.672, 9.9, 7.705], [10.299, 7.59, 9.827], [10.15, 7.222, 5.424], [4.545, 3.856, 9.359], [7.643, 7.976, 5.502], [10.301, 6.194, 8.971], [6.54, 6.491, 7.3], [8.519, 3.264, 5.132], [4.974, 10.502, 9.804], [1.373, 8.418, 11.906], [5.299, 6.483, 8.312], [2.772, 0.63, 7.103], [9.334, 9.052, 11.84], [8.265, 10.1, 11.172], [7.267, 3.893, 7.355], [9.726, 9.904, 8.573], [3.022, 5.043, 11.553], [4.418, 3.445, 7.804], [9.18, 8.419, 5.929], [9.658, 9.838, 5.253], [4.358, 3.107, 6.234], [4.987, 6.878, 5.222], [2.139, 1.494, 8.331], [0.063, 4.98, 11.596], [1.559, 10.446, 6.261], [4.079, 8.866, 12.309], [0.732, 6.16, 5.993], [6.57, 6.749, 5.712], [5.242, 7.987, 8.928], [3.713, 6.039, 5.884], [9.44, 8.628, 7.548], [3.912, 6.239, 7.488], [5.008, 2.561, 10.234], [4.26, 9.266, 9.058], [3.829, 6.246, 14.906], [8.556, 4.02, 8.31], [9.779, 0.637, 7.497], [4.908, 0.792, 12.279], [10.042, 6.43, 12.109], [2.232, 6.563, 5.491], [0.332, 2.076, 10.285], [5.441, 5.239, 9.373], [8.119, -0.018, 15.933], [8.437, 3.088, 9.628], [10.393, 7.898, 11.451], [7.074, 5.351, 5.062], [8.817, 5.601, 8.633], [9.605, 3.711, 11.876], [9.993, 3.36, 5.824], [0.42, 5.104, 10.016], [2.725, 1.059, 10.763], [3.708, 4.437, 5.536], [0.609, 10.149, 9.446], [3.584, 1.677, 6.145], [3.1, 6.611, 11.273], [7.146, 3.866, 5.73], [3.173, 4.256, 10.16], [2.98, 8.782, 9.905], [8.452, 9.979, 9.557], [2.907, 8.204, 11.401], [5.812, 2.971, 5.5], [2.35, 2.271, 16.578], [1.223, 6.07, 23.754], [8.227, 6.069, 23.747], [4.726, 9.95, 22.276], [6.476, 2.115, 23.377], [8.226, 9.952, 22.278], [6.476, 3.586, 21.984], [9.978, 6.114, 21.791], [9.975, 2.115, 23.383], [8.277, 1.884, 19.188], [7.375, 8.771, 15.477], [4.599, 5.04, 20.227], [10.002, 6.066, 19.654], [6.477, 6.113, 21.791], [9.976, 3.586, 21.993], [3.199, 1.133, 19.786], [4.749, 2.211, 20.033], [1.334, 6.839, 14.426], [7.414, 4.851, 15.629], [8.226, 4.7, 22.274], [8.222, 3.263, 23.804], [1.214, 4.876, 19.929], [1.226, 4.702, 22.279], [4.82, 8.95, 18.33], [9.219, 5.074, 15.183], [1.044, 7.367, 19.956], [10.316, 1.384, 19.537], [0.938, 8.858, 18.645], [10.203, 2.664, 17.742], [7.073, 7.717, 19.785], [2.972, 0.866, 21.794], [2.975, 8.838, 21.993], [2.995, 6.333, 19.64], [1.267, -0.15, 20.102], [4.718, -0.398, 20.139], [1.224, 9.953, 22.28], [6.478, 0.863, 21.794], [4.79, 6.112, 16.847], [2.972, 6.117, 21.796], [4.736, 1.253, 15.514], [4.726, 4.701, 22.275], [6.524, -0.258, 18.342], [4.728, 6.067, 23.75], [4.918, 6.959, 18.753], [9.975, 8.837, 21.988], [4.727, 3.26, 23.802], [2.941, 8.36, 18.947], [6.477, 8.835, 21.987], [6.457, 1.166, 19.735], [10.117, 0.04, 18.119], [8.295, 5.057, 20.131], [1.225, 0.82, 23.754], [6.256, 6.54, 15.215], [1.268, 3.924, 17.79], [2.976, 2.114, 23.38], [5.819, 2.2, 17.85], [8.224, 8.511, 23.804], [1.223, 8.512, 23.805], [1.212, 8.012, 16.799], [1.656, 2.338, 19.298], [10.452, 6.478, 15.884], [2.974, 7.365, 23.381], [4.726, 8.51, 23.804], [1.226, 3.263, 23.807], [8.154, -0.49, 20.154], [8.226, 0.82, 23.753], [6.888, 8.214, 17.334], [4.725, 0.818, 23.749], [2.976, 3.587, 21.991], [9.975, 0.866, 21.797], [6.476, 7.363, 23.377], [9.975, 7.364, 23.377], [1.544, 4.691, 12.273], [7.405, 2.765, 15.897], [3.941, 4.691, 12.836], [10.393, 5.52, 17.759], [5.7, 2.54, 16.267], [6.395, 5.686, 19.626], [2.392, -0.264, 15.282], [4.248, 8.167, 16.537], [1.303, 4.595, 15.858], [2.606, 8.166, 15.371], [5.393, 5.745, 13.689], [7.851, 8.794, 18.87], [2.302, 5.109, 14.334], [5.797, 6.718, 12.513], [6.614, 5.317, 17.526], [6.569, 4.51, 13.773], [4.972, 4.055, 16.001], [8.681, 1.411, 17.127], [9.434, 7.944, 18.696], [5.975, 9.398, 14.087], [3.493, 0.203, 17.846], [3.166, 0.876, 16.246], [3.036, 5.366, 17.836], [9.023, 7.757, 15.362]]}, "run_times": ["melt and quench of 2 cells with the learned potential PET-MAD, 64 runs (168 atoms): 1,994 to 5,073 s each on 4 vCPUs (AMD EPYC, Intel Xeon).", "r²SCAN relaxation, 128 runs (168 atoms): 128 to 999 s each on 16 vCPUs (AMD EPYC, Intel Xeon).", "HSE06 single point, 4 runs (168 atoms): 721 to 1,553 s each on 16 vCPUs (AMD EPYC, Intel Xeon)."]}